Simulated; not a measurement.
{"title": "GaCl(g) → GaCl*, on H-covered GaN(0001)", "sort": "adsorption of a growth species", "process": "epitaxy on GaN from the vapour, or its doping, pretreatment or contamination", "equation": "GaCl(g) → GaCl*", "surface": "H-covered GaN(0001): the face that ends in Ga. Three top atoms in four bear H. In the equation, * marks a group on the surface.", "molecules": ["gallium monochloride"], "series": [{"series": "adsorption of a growth species, as the reaction changes (crystal: GaN; face: (0001); cover: H; with one top atom in four uncovered)", "what_changes": "the reaction", "here": "GaCl(g) → GaCl*"}, {"series": "adsorption of a growth species, as the crystal changes (reaction: GaCl(g) → GaCl*; face: (0001); cover: H; with one top atom in four uncovered)", "what_changes": "the crystal", "here": "GaN"}, {"series": "adsorption of a growth species, as the face changes (reaction: GaCl(g) → GaCl*; crystal: GaN; cover: H)", "what_changes": "the face", "here": "(0001), with one top atom in four uncovered"}], "method": {"slab": "The slab has 8 atomic layers, and was built at the bulk's r²SCAN+rVV10 lattice constants. Its lowest two layers are held, as is the underside's ending of H on three dangling bonds in four and BF₃ on the fourth. The top's reconstruction and cover were chosen, and weren't tested against others. For this record DFT relaxed all but the 45 held atoms of the slab's 126 (Ga₄₈B₃N₄₈H₁₈F₉), in a periodic cell of 11.01 by 11.01 Å at 120° (1.05 nm²) that is 27.5 Å high.", "dft": "Plane-wave PAW DFT in our DFT code, with a cutoff of 570 eV (around which the plane waves fade out), a 2×2 mesh of k-points shifted from Γ by 0.5 and 0.5 of a step, Gaussian smearing of 0.02 eV and a dipole correction. Each gas is one molecule in a box, at the same cutoff. Structures were converged on r²SCAN+rVV10's own forces, to 0.03 eV/Å unless a doubt says otherwise, by our optimiser, in which a learned potential only chooses the next point. Each energy is then a single point with a search for lower electronic states, magnetic ones included. The values in HSE06-D3(BJ), rev-vdW-DF2, RPBE and ωB97M-V are such single points on r²SCAN+rVV10's structures, and not those methods' own minima or saddles. RPBE has no dispersion term, so can put a state that dispersion binds, as it does a large adsorbed molecule, far too high.", "search": "Where a state's sites or forms were searched, that was done with the potential PET-MAD (PET-MAD-S 1.6, learned from r²SCAN without spin), with D3(BJ) added. DFT relaxed the lowest few, and its lowest is given, passing over any that were seen to have split or swapped atoms. A lower form may exist."}, "known_errors": ["This sort of step hasn't been checked against measurements. Where 17 of our saddles' energies from the gas were set against experiments, mostly for small molecules on silicon and metals, r²SCAN+rVV10 was off by 0.38 eV on average (70% of their mean size), and too low in 16. On the same structures the error was 0.30 eV (55%) in rev-vdW-DF2, 0.28 eV (51%) in RPBE.", "On our structures, mostly of non-metals, VASP's single points repeated 133 of r²SCAN+rVV10's barriers to 0.008 eV on average (1% of their mean size), and 159 reaction energies to 0.012 eV (1%). A finer k-mesh moved such values by under 0.01 eV on average (under 1%), and by 0.17 eV at most.", "Energies are electronic ones, extrapolated to no smearing, with no zero-point, thermal or entropy terms and no spin–orbit coupling. They hold for this slab and coverage, and the slab's size wasn't varied for this case."], "values": [{"quantity": "adsorption energy", "definition": "The energy with the molecule in the lowest place that was found, less that of the surface and the molecule apart, so it's negative where it binds. No path from the gas was calculated.", "eV": {"r²SCAN+rVV10": -1.85, "HSE06-D3(BJ)": -1.99, "rev-vdW-DF2": -1.6, "RPBE": -0.88, "ωB97M-V": -1.72}, "agreement": "The slab's 4 methods with dispersion agree on the sign, and span 0.39 eV, or 21% of r²SCAN+rVV10's value. RPBE, without dispersion, has the same sign as r²SCAN+rVV10."}], "notes": ["HSE06-D3(BJ)'s values are less sure, since the program warned of the state “GaCl on the surface” (dispersion reference change)."], "states": {"about": "All of these are r²SCAN+rVV10's, unless a key names another method. An atom's number is its place in the cell, and a bonded neighbour is any atom within about 1.3 times the sum of the covalent radii, which at a saddle can be a mere contact. A slab's gap and edges are those of the whole thin slab at its k-points, surface states and underside included, so they aren't the material's own. Those points omit Γ, so they can overstate even the slab's gap, and serve only to compare states. Where a molecule has no bound empty level, its LUMO is a state of its box. The dipole is the whole cell's, and is positive where its positive end is on top.", "each": [{"state": "the surface", "formula": "Ga₄₈B₃N₄₈H₁₈F₉", "forms_relaxed_by_dft": 1, "gap_eV": {"r²SCAN+rVV10": 3.24, "HSE06-D3(BJ)": 4.14}, "band_edges_from_the_vacuum_eV": {"r²SCAN+rVV10": {"highest_filled": -7.14, "lowest_empty": -3.9}, "HSE06-D3(BJ)": {"highest_filled": -7.66, "lowest_empty": -3.53}}, "dipole_e_Å": 0.64}, {"state": "GaCl in the gas", "formula": "GaCl", "bonded_neighbours_Å": {"Ga1": "Cl2 2.20", "Cl2": "Ga1 2.20"}, "bader_charges_e": {"Ga1": 0.65, "Cl2": -0.65}, "homo_lumo_gap_eV": {"r²SCAN+rVV10": 4.64, "HSE06-D3(BJ)": 5.15}}, {"state": "GaCl on the surface", "formula": "Ga₄₉B₃N₄₈H₁₈ClF₉", "forms_relaxed_by_dft": 7, "bonded_neighbours_Å": {"Ga127": "Cl128 2.59", "Cl128": "Ga5 2.27, Ga127 2.59"}, "bader_charges_e": {"Ga127": 0.66, "Cl128": -0.64}, "gap_eV": {"r²SCAN+rVV10": 3.14, "HSE06-D3(BJ)": 3.83}, "band_edges_from_the_vacuum_eV": {"r²SCAN+rVV10": {"highest_filled": -6.58, "lowest_empty": -3.43}, "HSE06-D3(BJ)": {"highest_filled": -6.86, "lowest_empty": -3.03}}, "dipole_e_Å": 0.9, "positions_Å": "Ga5 9.17 3.18 16.34; Ga127 7.90 0.97 19.43; Cl128 9.13 3.10 18.61"}]}, "run_times": ["relaxations with the learned potential PET-MAD and D3(BJ) (128 atoms): 169 s on 8 vCPUs (AMD EPYC).", "r²SCAN+rVV10 relaxation in our DFT code, with the learned potential PET-MAD choosing the steps, 8 runs (126 to 128 atoms): 90 to 614 s each on 16 vCPUs (AMD EPYC).", "r²SCAN+rVV10 single point in our DFT code, with a search for lower electronic states, 8 runs (126 to 128 atoms): 187 to 275 s each on 16 vCPUs (AMD EPYC, Intel Xeon).", "rev-vdW-DF2 single point in our DFT code, with a search for lower electronic states, 2 runs (126 to 128 atoms): 119 to 151 s each on 16 vCPUs (AMD EPYC).", "RPBE single point in our DFT code, with a search for lower electronic states, 2 runs (126 to 128 atoms): 125 to 134 s each on 16 vCPUs (AMD EPYC, Intel Xeon).", "HSE06-D3(BJ) single point in our DFT code, with a search for lower electronic states, 2 runs (126 to 128 atoms): 25 to 26 s each on one H200.", "ωB97M-V single point in our DFT code, with a search for lower electronic states, 2 runs (126 to 128 atoms): 62 to 70 s each on one H200.", "r²SCAN+rVV10 relaxation of a molecule in our DFT code, with the learned potential PET-MAD choosing the steps (2 atoms): 22 s on 8 vCPUs (AMD EPYC).", "r²SCAN+rVV10 single point of a molecule in our DFT code, with a search for lower electronic states (2 atoms): 35 s on 8 vCPUs (AMD EPYC).", "rev-vdW-DF2 single point of a molecule in our DFT code, with a search for lower electronic states (2 atoms): 21 s on 8 vCPUs (AMD EPYC).", "RPBE single point of a molecule in our DFT code, with a search for lower electronic states (2 atoms): 11 s on 8 vCPUs (AMD EPYC).", "HSE06-D3(BJ) single point of a molecule in our DFT code, with a search for lower electronic states (2 atoms): 19 s on 8 vCPUs (AMD EPYC).", "ωB97M-V single point of a molecule in our DFT code, with a search for lower electronic states (2 atoms): 43 s on 8 vCPUs (AMD EPYC)."]}